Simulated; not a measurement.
{"series": "Ge adatoms on metals' bcc (110) faces", "what_changes": "the substrate's metal", "about": "These values are gathered from the members' own records, and the series may have further members that aren't given here. A pair of members is compared in the methods that have both. The methods disagree on it if two put it in opposite orders, each by more than any stated margin, and it's otherwise too close to tell if one is within that margin. Signs are counted likewise. A percentage is null where the mean size is within the margin. Agreement between methods doesn't show that they're right.", "quantities": [{"quantity": "barrier for hopping, in the easiest direction, in eV", "methods_and_checks": ["Plane-wave PAW in the DFT code. Sites and paths were searched on a learned potential that was corrected to each member's first method, and were converged in every semilocal one, while any hybrid's values are single points. A barrier for hopping is the highest saddle on the lowest route that was found from the adatom's lowest site to a copy of it, less that site's energy. On flat faces, mostly of metals, r²SCAN+rVV10's barriers have a median error of 26% against 87 measurements, which misses our mark of 20%."], "members": [{"member": "V(110)", "note": "Its own record lists a doubt.", "PBEsol": 0.162, "r²SCAN+rVV10": 0.28, "RPBE": 0.183}, {"member": "Fe(110)", "RPBE": 0.27, "r²SCAN+rVV10": 0.317}, {"member": "Mo(110)", "r²SCAN+rVV10": 0.664, "PBEsol": 0.624, "RPBE": 0.563}, {"member": "Ta(110)", "r²SCAN+rVV10": 0.664, "PBEsol": 0.606, "RPBE": 0.566}, {"member": "W(110)", "r²SCAN+rVV10": 0.705, "PBEsol": 0.659, "RPBE": 0.586}], "agreement": {"margin": 0.02, "RPBE against r²SCAN+rVV10": {"on_each_member's_sign": {"agree": 5, "disagree": 0}, "on_each_pair's_order": {"agree": 8, "disagree": 0, "too_close_to_tell": 2}, "mean_difference": -0.0924, "mean_absolute_difference_as_percent_of_the_mean_size": 17.6, "mean_absolute_difference_in_changes_between_members_as_percent_of_their_mean_size": 12.4}, "PBEsol against r²SCAN+rVV10": {"on_each_member's_sign": {"agree": 4, "disagree": 0}, "on_each_pair's_order": {"agree": 5, "disagree": 0, "too_close_to_tell": 1}, "mean_difference": -0.0655, "mean_absolute_difference_as_percent_of_the_mean_size": 11.3, "mean_absolute_difference_in_changes_between_members_as_percent_of_their_mean_size": 19.3}}}, {"quantity": "adsorption energy, in eV", "methods_and_checks": ["Plane-wave PAW in the DFT code. Sites and paths were searched on a learned potential that was corrected to each member's first method, and were converged in every semilocal one, while any hybrid's values are single points. An adsorption energy is from the clean slab and the free atom, and is negative where the atom binds. Against 26 measured adsorption energies of metal atoms, nearly all on metals, r²SCAN+rVV10's median error is 26% (0.53 eV; always guessing the measured median gives 15%), and it binds too strongly in 21. That misses our mark of 10%."], "members": [{"member": "V(110)", "note": "Its own record lists a doubt.", "PBEsol": -4.903, "r²SCAN+rVV10": -4.663, "RPBE": -4.11}, {"member": "Fe(110)", "RPBE": -4.261, "r²SCAN+rVV10": -4.989}, {"member": "Mo(110)", "r²SCAN+rVV10": -5.291, "PBEsol": -5.36, "RPBE": -4.492}, {"member": "Ta(110)", "r²SCAN+rVV10": -5.197, "PBEsol": -5.152, "RPBE": -4.344}, {"member": "W(110)", "r²SCAN+rVV10": -5.462, "PBEsol": -5.489, "RPBE": -4.634}], "agreement": {"margin": 0.02, "all methods": {"on_each_member's_sign": {"agree": 5, "disagree": 0}, "on_each_pair's_order": {"agree": 10, "disagree": 0}}, "RPBE against r²SCAN+rVV10": {"on_each_member's_sign": {"agree": 5, "disagree": 0}, "on_each_pair's_order": {"agree": 10, "disagree": 0}, "mean_difference": 0.752, "mean_absolute_difference_as_percent_of_the_mean_size": 14.7, "mean_absolute_difference_in_changes_between_members_as_percent_of_their_mean_size": 36.8}, "PBEsol against r²SCAN+rVV10": {"on_each_member's_sign": {"agree": 4, "disagree": 0}, "on_each_pair's_order": {"agree": 6, "disagree": 0}, "mean_difference": -0.0727, "mean_absolute_difference_as_percent_of_the_mean_size": 1.8, "mean_absolute_difference_in_changes_between_members_as_percent_of_their_mean_size": 36.0}}}]}